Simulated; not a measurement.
{"formula": "BaFe2(PO4)2", "space_group": "P1", "property": "lattice thermal conductivity", "of": {"temperature_K": 300}, "method": {"name": "the phonons' Boltzmann equation with three-phonon, four-phonon and isotope scattering but none by spins, and wave-like tunnelling between branches, on forces from r²SCAN+U", "program": "The DFT code, phono3py 4.13 and FourPhonon 1.3, with our own scripts for the force constants", "known_error": "In our test of r²SCAN near 300 K on 44 crystals that are bonded in three dimensions, it lay typically 13% above single crystals' measured values and 50% above polycrystals', and one in ten was off by a factor of 2. None of those was a metal or a magnet, or held hydrogen."}, "notes": ["Those differ slightly, which adds to the error of any difference between the runs, and can by itself fail a check.", "The crystal is taken as perfectly ordered, and any mixing of its elements on one kind of site, as in a solid solution, would usually lower the conductivity, and greatly if their masses differ widely.", "The conductivity is a mean over directions, for the perfect lattice as it is at 0 K, whether or not that survives to this temperature.", "The force constants were fitted to the forces in 142 randomly displaced supercells, with Born charges found by perturbation theory with PBEsol+U, on the crystal as relaxed in that, with a U of 3.5 eV on Fe.", "The forces are those of the antiferromagnetic state that was calculated, at 0 K. Heat that the spins carry is left out, and so is their scattering of phonons. That scattering would lower the lattice's part, above all where the spins are disordered. In our test at 300 K, MnF₂, MnO and MnTe, and NiO and Fe₂O₃ with a U, came out at 0.7 to 1.4 times their measured conductivities, but Cr₂O₃ at 3.4 times.", "The strongest bonds set the cubic forces' share, which says little of a loosely held atom.", "The carriers' medians are weighted by the heat that each mode carries, and that of the free path needn't be the product of the other two. These medians follow whichever modes still carry the heat, so more scattering can raise them.", "The carriers' speed along a direction is only its part that way, and the figures that name no direction are of the mean.", "Branches are counted from the lowest at each wavevector.", "The phonons' mesh has 605 wavevectors, and a listed mode's share of the heat is that of all its equivalent wavevectors together. The modes nearest Γ also stand for the longer waves that the mesh misses, so their shares, and those of the lowest frequencies, depend on the mesh.", "Tunnelling between branches is in the conductivity, and is left out of the shares of the heat and of the medians.", "The grains' walls are taken to scatter every phonon. The values by axis within one grain have the bulk crystal's tunnelling.", "The heat capacity and the diffusivity too are the vibrations' alone.", "Wavevectors q are in the reciprocal axes of the conventional cell.", "The remaining notes are on the crystal's structure and ground state.", "In our tests on oxides, the gap in r²SCAN with a U missed measured ones by 0.5 eV on average, and was about as often too wide as too narrow.", "r²SCAN+U can choose the wrong magnetic order, or give one to a crystal that really has none.", "With a U, an order of the d orbitals can distort a crystal far more than it really does."], "values": {"conductivity_W_per_m_K": 3.0, "conductivity_by_axis_W_per_m_K": {"a": 3.5, "b": 3.7, "c": 1.9}, "principal_conductivities_W_per_m_K": [1.6, 3.5, 3.8], "isotopically_pure_conductivity_W_per_m_K": 3.0, "conductivity_in_100_nm_grains_W_per_m_K": 2.4, "conductivity_by_axis_within_one_100_nm_grain_W_per_m_K": {"a": 2.9, "b": 3.0, "c": 1.5}, "frequency_below_which_heat_is_carried_in_100_nm_grains_cm-1": {"50%": 81, "90%": 279}, "percent_of_heat_by_the_lowest_three_branches_in_100_nm_grains": 53, "lattice_thermal_diffusivity_mm2_per_s": 1.3, "isochoric_heat_capacity_MJ_per_m3_K": 2.32, "heat_carriers": {"median_free_path_nm": 12, "median_speed_km_per_s": 2.6, "median_lifetime_ps": 4.9, "percent_of_heat_capacity_that_carries_half_the_heat": 1.5}, "heat_carriers_along_the_best_direction": {"median_speed_km_per_s": 2.1, "median_lifetime_ps": 4.6, "percent_of_heat_capacity_that_carries_half_the_heat": 0.97}, "heat_carriers_along_the_worst_direction": {"median_speed_km_per_s": 1.7, "median_lifetime_ps": 7.7, "percent_of_heat_capacity_that_carries_half_the_heat": 0.31}, "frequency_below_which_heat_is_carried_cm-1": {"50%": 62, "90%": 253}, "percent_of_heat_by_frequency_cm-1": {"0 to 50": 40, "50 to 100": 26, "100 to 150": 15, "150 to 200": 6, "200 to 250": 3, "250 to 300": 3, "300 to 350": 2, "over 350": 5}, "percent_of_heat_by_branch": {"1": 20, "2": 19, "3": 23, "4": 3, "5": 5, "6": 9, "7 to 39": 22}, "modes_that_carry_the_most_heat": [{"branch": 3, "at": "q = (0, 1/11, 0)", "equivalent_wavevectors": 2, "frequency_cm-1": 45, "speed_km_per_s": 5.8, "lifetime_ps": 19, "percent_of_heat": 3.4}, {"branch": 3, "at": "q = (1/11, 0, 0)", "equivalent_wavevectors": 2, "frequency_cm-1": 44, "speed_km_per_s": 5.7, "lifetime_ps": 17, "percent_of_heat": 3.0}, {"branch": 3, "at": "q = (0, 0, 1/5)", "equivalent_wavevectors": 2, "frequency_cm-1": 34, "speed_km_per_s": 3.9, "lifetime_ps": 24, "percent_of_heat": 2.4}, {"branch": 3, "at": "q = (1/11, 1/11, 0)", "equivalent_wavevectors": 2, "frequency_cm-1": 45, "speed_km_per_s": 5.6, "lifetime_ps": 12, "percent_of_heat": 2.0}, {"branch": 3, "at": "q = (1/11, 1/11, 1/5)", "equivalent_wavevectors": 2, "frequency_cm-1": 50, "speed_km_per_s": 5.1, "lifetime_ps": 11, "percent_of_heat": 1.8}, {"branch": 2, "at": "q = (1/11, 1/11, 0)", "equivalent_wavevectors": 2, "frequency_cm-1": 24, "speed_km_per_s": 3.0, "lifetime_ps": 38, "percent_of_heat": 1.8}, {"branch": 1, "at": "q = (1/11, 1/11, 0)", "equivalent_wavevectors": 2, "frequency_cm-1": 19, "speed_km_per_s": 2.8, "lifetime_ps": 33, "percent_of_heat": 1.4}, {"branch": 2, "at": "q = (0, 1/11, 0)", "equivalent_wavevectors": 2, "frequency_cm-1": 26, "speed_km_per_s": 3.4, "lifetime_ps": 21, "percent_of_heat": 1.3}], "heat_capacity_weighted_anharmonic_linewidth_percent_of_frequency": 2.4, "cubic_forces_at_classical_thermal_displacements_percent_of_harmonic": 14, "four_phonon_percent_of_heat_carrying_phonons_scattering": 7, "tunnelling_percent_of_conductivity": 10}, "structure": {"cell": {"a": 4.882, "b": 4.887, "c": 8.27, "alpha": 73.25, "beta": 73.7, "gamma": 60.16}, "sites": [["Ba", "1a", 0, 0, 0], ["Fe", "1a", 0.1728, 0.1665, 0.4898], ["Fe", "1a", 0.8265, 0.8405, 0.5106], ["P", "1a", 0.4232, 0.4301, 0.7279], ["P", "1a", 0.5822, 0.5792, 0.2728], ["O", "1a", 0.1552, 0.4438, 0.6528], ["O", "1a", 0.2579, 0.853, 0.3394], ["O", "1a", 0.3497, 0.3614, 0.9215], ["O", "1a", 0.4347, 0.7567, 0.6679], ["O", "1a", 0.5769, 0.2495, 0.3419], ["O", "1a", 0.6369, 0.6411, 0.0791], ["O", "1a", 0.7536, 0.1609, 0.665], ["O", "1a", 0.8579, 0.5733, 0.3352]], "relaxed_in": "r²SCAN+U (U = 2.5 eV on Fe)", "starting_structure": "a calculated one from the Materials Project"}, "ground_state": {"method": "r²SCAN+U", "program": "dft", "energy_above_hull_meV_per_atom": 0, "magnetic_order": "antiferromagnetic"}, "notes_on_the_results": {"notes": ["The direction of the lowest principal value lies 4° from the normal to a and b.", "The conductivity would be 8% higher without four-phonon scattering, and 1% lower in the relaxation-time approximation.", "Our own correction for the longest sound waves, which phono3py's mesh samples poorly, gives 12% of the conductivity.", "Tunnelling isn't calculated again for the mean values without four-phonon scattering, with one isotope of each element and in grains, but is held at 0.30 W/(m K).", "By the fitted force constants, the lowest optical mode at Γ is 83 cm⁻¹, moving the atoms mostly along a, with 65% of its kinetic energy on Ba, 17% on Fe and 14% on O; and the lowest mode of the waves that double the cell, at q = (0, 0, 1/2), is 53 cm⁻¹, moving the atoms mostly along b, with 73% of its kinetic energy on Ba and 15% on O.", "A separate calculation of its harmonic spectrum, by frozen waves, found no imaginary mode at its own wavevectors.", "The remaining notes are on the crystal's structure and ground state.", "The crystal's relaxation began in space group R-3 with 13 atoms in the primitive cell, and didn't keep that symmetry."]}, "run_times": {"this_property": ["Drawing of randomly displaced supercells: 4 s on 4 vCPUs (AMD EPYC).", "r²SCAN+U single point, 144 runs (spin-polarised): from 31 s (78 atoms, 4 k-points) to 9.9 min (130 atoms, 6 k-points) on 16 vCPUs (AMD EPYC), summing to 4.6 h.", "r²SCAN+U single point, with its SCF unconverged, 2 runs (4 k-points, spin-polarised): 8.9 min (104 atoms) and 16 min (130 atoms) on 16 vCPUs (AMD EPYC).", "r²SCAN+U single point, 2 runs (4 k-points, spin-polarised): 38 min (130 atoms) and 41 min (104 atoms) on 32 vCPUs.", "PBEsol+U single point, 2 runs (26 atoms, 36 k-points, spin-polarised): 12 to 18 s each on 16 vCPUs (AMD EPYC).", "PBEsol+U search for the lowest filling of the orbitals (26 atoms, 12 k-points, spin-polarised, light settings): 24 s on 4 vCPUs (AMD EPYC).", "PBEsol+U relaxation, 2 runs (26 atoms, spin-polarised): 39 s (36 k-points, 8 steps) and 58 s (128 k-points, 2 steps) on 16 vCPUs (AMD EPYC).", "PBEsol+U single point with band energies, 2 runs (26 atoms, 128 k-points, spin-polarised): 51 s (bands at 32 k-points) and 92 s (bands at 136 k-points) on 16 vCPUs (AMD EPYC).", "PBEsol+U DFPT permittivity and Born charges with their ground state (26 atoms, 54 k-points, 96-point k-mesh for the field's response in a reduced basis, spin-polarised): 6.2 min on 16 vCPUs (AMD EPYC).", "phono3py and FourPhonon, phonon Boltzmann transport with three-phonon scattering and randomly sampled four-phonon processes, after a fit of force constants to given forces (13 atoms, 605 three-phonon q-points): 23 min on 16 vCPUs (Intel Xeon).", "Together these used 132 vCPU-hours."]}}